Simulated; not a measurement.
{"formula": "Rb3HSe", "space_group": "Pm-3m", "property": "relaxed structure and formation energy", "method": {"name": "r²SCAN+rVV10", "program": "dft"}, "notes": ["A learned potential took the relaxation's first steps, and DFT finished it. No distortion of lower symmetry was looked for, except any that an order of spins or orbitals brings, so the crystal may be unstable against one.", "The hull is built from a list of measured and predicted phases of these elements, in the same method. Most of those were relaxed by a learned potential and then loosely by DFT, which in a few left the potential's cell as it was.", "The formation energy leaves out zero-point energy, which matters with so much hydrogen.", "The formation energy is relative to bcc Rb, H₂ molecules and trigonal Se.", "Our list of phases has no other structure of this formula, so none was compared.", "The gap in r²SCAN+rVV10 is typically 20 to 30% too narrow, by our tests."], "values": {"formation_energy_eV_per_atom": -0.844, "energy_above_hull_meV_per_atom": 26, "cohesive_energy_eV_per_atom": 2.35, "band_gap_eV": 3.03, "gap_is_direct": true, "least_direct_gap_eV": 3.03, "density_g_per_cm3": 3.63, "volume_Å3_per_atom": 30.73, "magnetic_order": "none", "dimensions_of_bonding": 3, "is_polar": false, "nearest_neighbours_Å": {"Rb–H": 2.68, "Rb–Se": 3.79}, "neighbours": {"Rb": "2 H at 2.68 Å (180° apart), 8 Rb at 3.79 Å and 4 Se at 3.79 Å [RbH₂Se₄ octahedron]", "H": "6 Rb at 2.68 Å", "Se": "12 Rb at 3.79 Å"}, "lowest_mixture_of_other_formulas": [{"formula": "Rb2Se", "space_group": "Pnma", "share_of_atoms": 0.6, "formation_energy_eV_per_atom": -1.264, "structure_is_by_analogy": true}, {"formula": "RbH", "space_group": "Fm-3m", "share_of_atoms": 0.4, "formation_energy_eV_per_atom": -0.279, "structure_is_from": "the Materials Project"}], "energy_above_that_mixture_meV_per_atom": 26}, "structure": {"cell": {"a": 5.356}, "sites": [["Rb", "3c", 0, 0.5, 0.5], ["H", "1b", 0.5, 0.5, 0.5], ["Se", "1a", 0, 0, 0]], "relaxed_in": "r²SCAN+rVV10", "before_relaxation": {"source": "a calculated one from the Alexandria database", "space_group": "Pm-3m", "cell": {"a": 5.473}, "sites": [["Rb", "3c", 0, 0.5, 0.5], ["H", "1b", 0.5, 0.5, 0.5], ["Se", "1a", 0, 0, 0]]}}, "notes_on_the_results": {"notes": ["The Rb₂Se in the mixture lies 3 meV per atom below a measured form, which is in space group Fm-3m (COD 1535077).", "No moments survive from a start with parallel spins.", "The band gap is direct, at Γ."], "on_the_method": {"known_error": "On compounds with a large volume per atom in our tests, it missed measured formation enthalpies by 0.06 eV per atom and volumes by 1.7% on average. Its competing phases and elements may have used any of our builds. Put on one zero, their energies agreed within 0.13 meV per atom in nine of ten, but about one magnetic run in fifty ended in another state."}}, "run_times": {"relaxation_and_ground_state": ["The learned potential PET-MAD, first guess at the structure, which DFT may not use (5 atoms): 11 s on 4 vCPUs (Intel Xeon).", "r²SCAN+rVV10 single point, 2 runs (5 atoms): 5 s (54 k-points, spin-polarised) and 6 s (256 k-points) on 4 vCPUs (Intel Xeon).", "r²SCAN+rVV10 relaxation (5 atoms, 54 k-points, 4 steps): 7 s on 4 vCPUs (Intel Xeon).", "r²SCAN+rVV10 single point with band energies, 2 runs (5 atoms, 54 k-points): 7 s (bands at 2 k-points) and 9 s (bands at 36 k-points) on 4 vCPUs (Intel Xeon).", "Together these used 3.0 vCPU-minutes."]}}